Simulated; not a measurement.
{"material": "amorphous Ge₃₄As₂₁Se₄₅", "family": "selector and phase-change alloys", "design": {"base": "Se", "second": "Ge", "second_percent": 34, "third": "As", "third_percent": 21, "fourth": null, "fourth_percent": 0}, "nominal_atomic_percent": {"As": 21.0, "Ge": 34.0, "Se": 45.0}, "method": "A learned potential (a NEP) cooled 6 melts of about 100 atoms (starting temperature 1200 K) at 0.7 K/ps, under 0.3 GPa, and another, PET-MAD, annealed them. r²SCAN+rVV10 then relaxed each glass's atoms and volume at 0 K. The melts were cooled under a load, which was chosen to bring six trial glasses near their measured densities. So fast a quench leaves more disorder than a real glass has, and the composition may really crystallise or unmix. VASP then calculated the cells in r²SCAN+rVV10 at one k-point, without spin. A cell counts as relaxed if no force is over 0.15 eV/Å. A learned potential proposes how the ions follow a strain or a field, and directions in which it slides are pinned. That can leave one cell's modulus a fifth too high. The moduli are Voigt's averages, an upper bound. Neighbours are counted within 0.4 Å of the sum of their covalent radii but not across four-membered rings, and their means are over the atoms. The mean bond length averages each kind of bond's median. The formation energy is from the elements' crystals and molecules, whose runs had their own cutoff and k-meshes, with no correction. The electrons' responses are plain r²SCAN's. The spectrum is of independent electrons on a finer mesh, with the empty bands raised by HSE06's shift. Tauc's line is fitted where α is 100,000 to 400,000 per cm. The index is at 1550 nm, from that spectrum alone. The index leaves out the defects' absorption, below the Tauc gap or under 0.25 eV in r²SCAN. A nearly gapless cell's index can be a fifth from the others'.", "check_against_measurements": {"summary": "Against measurements on chalcogenide films and glasses, this method's mean error, and its root-mean-square error in a change, were: density 3% low and 4% (32 cases, and 1 with no value); Young's modulus 14% low and 20% (32 cases); index 7% high and 11% (18 cases); dielectric constant κ 4% high and 24% (8 cases, and 2 with no value); Tauc gap 22% low and 29% (27 cases). Over amorphous materials of all sorts, they were 1% high and 2% for 50 bond lengths, and 1% high and 13% for 53 coordination numbers. Between like materials the Tauc gap did no better than predicting no change. There were too few cases to judge dielectric constant κ. No formation energy or thermal conductivity was compared.", "properties": {"density": {"bar": "met", "least_change_taken_as_resolved": "10%"}, "Young's modulus": {"bar": "missed, with an error in a change of 20%, against a bar of 13% and 44% for predicting no change", "least_change_taken_as_resolved": "22%"}, "refractive index": {"bar": "missed, with an error in a change of 11%, against a bar of 3.5% and 22% for predicting no change", "least_change_taken_as_resolved": "13%"}, "mean bond length": {"bar": "missed, with an error in a change of 2.7% among films, against a bar of 2% and 22% for predicting no change", "least_change_taken_as_resolved": "4%"}, "mean coordination number": {"bar": "missed, with an error in a change of 13% (15% among films), against a bar of 10% and 69% for predicting no change", "least_change_taken_as_resolved": "17%"}}, "failed": {"Tauc gap, between like materials": "an error in a change of 29%, against a bar of 9% and 24% for predicting no change"}}, "remarks": ["Tauc's line is fitted to the cells' mean r²SCAN spectrum of independent electrons, raised by that much, where α is 100,000 to 400,000 cm⁻¹."], "density_g_per_cm3": {"mean": 4.544, "standard_error": 0.024, "cells": 6}, "youngs_modulus_gpa": {"mean": 22.757, "standard_error": 0.957, "cells": 6}, "refractive_index": {"mean": 3.06, "standard_error": 0.011, "cells": 4}, "static_dielectric_constant": {"mean": 13.098, "standard_error": 0.384, "cells": 4}, "tauc_gap_ev": {"mean": 1.211, "standard_error": 0.038, "cells": 4}, "mean_coordination": {"mean": 2.883, "standard_error": 0.013, "cells": 6}, "mean_bond_length_angstrom": {"mean": 2.437, "standard_error": 0.003, "cells": 6}, "formation_energy_ev_per_atom": {"mean": -0.094, "standard_error": 0.003, "cells": 6}, "reuss_lower_bound_on_youngs_modulus_gpa": 20.437, "neighbours": {"As": {"As": {"number": 1.206, "median_distance_angstrom": 2.493}, "Ge": {"number": 1.238, "median_distance_angstrom": 2.481}, "Se": {"number": 0.611, "median_distance_angstrom": 2.421}}, "Ge": {"As": {"number": 0.765, "median_distance_angstrom": 2.481}, "Ge": {"number": 0.51, "median_distance_angstrom": 2.533}, "Se": {"number": 2.471, "median_distance_angstrom": 2.408}}, "Se": {"As": {"number": 0.285, "median_distance_angstrom": 2.421}, "Ge": {"number": 1.867, "median_distance_angstrom": 2.408}}}, "spectrum": {"note": "Near and below the gap it includes the defect states that so fast a quench leaves.", "photon_energy_ev": [0.2, 0.7, 1.2, 1.7, 2.2, 2.7, 3.2, 3.7, 4.2], "epsilon_2": [0.0, 0.0, 0.33, 2.076, 4.678, 6.704, 8.252, 9.412, 10.312]}, "notes_on_the_results": {"remarks": ["HSE06's highest filled and lowest empty levels at Γ, which may be a defect's, lie 1.43, 1.24, 1.42, 1.32 eV apart in the cells. It puts the six levels on each side of the gap 0.44 eV further apart, on average, than r²SCAN does.", "The cells' own indices are 3.083, 3.073, 3.054, 3.031, and those cells' mean density is 4.533 g/cm³."]}, "run_times": ["melt and quench on a learned NEP in LAMMPS, and an anneal on PET-MAD-S 1.6, 6 runs (97 to 103 atoms): 803 to 1,323 s each on 4 vCPUs (AMD EPYC, Intel Xeon).", "r²SCAN+rVV10 relaxation in VASP, 6 runs (97 to 103 atoms): 557 to 1,378 s each on 16 vCPUs (AMD EPYC, Intel Xeon).", "r²SCAN response to a field in VASP, 4 runs (97 to 103 atoms): 1,178 to 2,532 s each on 16 vCPUs (AMD EPYC, Intel Xeon).", "r²SCAN+rVV10 force constants in VASP, 4 runs (97 to 103 atoms): 598 to 1,073 s each on 16 vCPUs (AMD EPYC, Intel Xeon).", "r²SCAN+rVV10 elastic constants in VASP, 6 runs (97 to 103 atoms): 471 to 1,046 s each on 16 vCPUs (AMD EPYC, Intel Xeon).", "HSE06 levels in VASP, 4 runs (97 to 103 atoms): 141 to 247 s each on 16 vCPUs (AMD EPYC, Intel Xeon).", "r²SCAN optical spectrum in VASP, 4 runs (97 to 103 atoms): 384 to 885 s each on 16 vCPUs (AMD EPYC, Intel Xeon)."]}